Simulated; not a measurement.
{"material": "amorphous Fe₆₈B₂₇Al₅", "nominal_atomic_percent": {"Al": 5.0, "B": 27.0, "Fe": 68.0}, "how_its_cells_were_made": "The learned potential PET-OMat-S 1.0 cooled 4 melts of about 100 atoms (starting temperature 2300 to 2500 K) at 64 to 69 K/ps, with its pressure corrected to DFT's, to 45% of their starting temperature, and then to 300 K in a few ps. VASP, in r²SCAN at one k-point, with collinear spin from a ferromagnetic start, then relaxed each glass's atoms and volume at 0 K. So fast a quench leaves more disorder than a real glass has, and the composition may really crystallise or unmix.", "cell": "Number 1 of 4. One cell's values scatter about the glass's.", "atoms_in_the_cell": {"Al": 5, "B": 27, "Fe": 68}, "structure": {"method": "A learned potential's quench, relaxed in r²SCAN by VASP.", "cubic_cell_side_angstrom": 10.071, "positions_angstrom": {"Al": [[2.75, 3.99, 5.61], [6.91, 6.09, 4.42], [2.49, 6.58, 1.95], [8.98, 8.87, 9.92], [1.25, 8.64, 3.57]], "B": [[6.09, 5.59, 0.94], [6.94, 2.72, 6.17], [8.46, 4.05, 2.26], [5.82, 1.84, 5.19], [4.12, 0.18, 6.69], [5.43, 4.39, 3.89], [8.07, 9.66, 4.23], [0.2, 6.46, 4.92], [1.83, 9.88, 10.06], [1.55, 0.84, 4.05], [9.37, 0.96, 6.82], [5.93, 1.66, 1.74], [0.78, 9.3, 1.19], [0.69, 3.58, 4.64], [2.91, 7.42, 8.23], [1.94, 8.34, 7.21], [3.46, 0.44, 0.36], [5.43, 7.72, 4.88], [0.92, 5.37, 9.76], [4.68, 6.51, 0.51], [7.61, 5.58, 8.16], [8.11, 8.16, 1.87], [8.44, 2.57, 9.57], [4.19, 1.52, 9.21], [8.52, 1.33, 3.9], [3.24, 0.37, 3.72], [4.46, 4.65, 0.69]], "Fe": [[4.07, 8.1, 6.44], [7.76, 4.52, 0.22], [2.87, 1.83, 7.48], [10.05, 7.56, 1.77], [4.32, 5.92, 4.86], [7.53, 0.81, 5.87], [1.03, 6.47, 7.88], [1.39, 7.73, 9.9], [8.01, 2.15, 1.6], [3.68, 1.69, 5.34], [0.33, 8.18, 6.0], [4.83, 7.6, 8.78], [5.2, 3.83, 5.96], [9.05, 2.76, 5.76], [9.14, 4.96, 4.11], [6.0, 9.38, 7.38], [5.71, 5.36, 8.97], [8.76, 6.61, 6.59], [2.01, 0.77, 1.94], [3.69, 5.62, 7.28], [6.55, 8.48, 3.2], [3.71, 4.48, 2.83], [9.15, 6.46, 9.61], [1.17, 1.97, 5.8], [7.18, 10.02, 1.12], [4.6, 0.02, 2.17], [2.24, 4.09, 0.96], [2.37, 9.67, 5.66], [5.14, 9.88, 4.91], [6.23, 2.3, 9.91], [6.03, 6.5, 6.76], [6.11, 3.85, 1.99], [7.29, 3.2, 4.05], [8.83, 9.12, 7.4], [7.83, 6.11, 2.11], [9.91, 1.04, 0.34], [7.32, 8.37, 5.67], [4.15, 3.57, 8.8], [0.02, 2.3, 8.13], [3.28, 9.62, 8.46], [0.53, 4.85, 6.24], [1.5, 5.2, 3.7], [1.75, 4.0, 8.34], [7.67, 4.63, 6.21], [9.98, 2.55, 3.05], [3.03, 5.86, 9.58], [7.77, 0.75, 8.69], [2.07, 1.9, 9.66], [2.31, 2.67, 3.42], [0.09, 5.29, 1.72], [7.27, 7.67, 8.5], [5.45, 1.66, 7.41], [5.16, 6.5, 2.65], [6.68, 0.83, 3.42], [3.63, 8.37, 0.75], [0.92, 0.08, 7.88], [6.44, 7.69, 0.7], [9.87, 0.16, 5.02], [2.24, 6.9, 5.45], [9.38, 4.52, 8.28], [5.43, 9.95, 9.69], [9.25, 9.93, 2.46], [4.81, 2.35, 3.44], [3.73, 8.21, 3.67], [4.04, 2.45, 1.1], [7.15, 3.38, 8.09], [0.02, 3.38, 0.43], [8.92, 7.69, 3.91]]}}, "density": {"method": "The volume that VASP's r²SCAN gave after the learned potential's quench.", "known_error": "Against 31 measured amorphous metals it was 3% high on average, and its root-mean-square error in a change was 9%.", "g_per_cm3": 6.87}}